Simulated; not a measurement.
{"formula": "BaCaLa2Ni", "space_group": "P4/mmm", "property": "relaxed structure and formation energy", "method": {"name": "r²SCAN", "program": "dft", "known_error": "On alloys and other crystals with few anions or none in our tests, it missed measured formation enthalpies by 0.05 eV per atom and volumes by 1.5% on average. Its competing phases and elements may have used any of our builds. Put on one zero, their energies agreed within 0.13 meV per atom in nine of ten, but about one magnetic run in fifty ended in another state."}, "notes": ["A learned potential took the relaxation's first steps, and DFT finished it. No distortion of lower symmetry was looked for, except any that an order of spins or orbitals brings, so the crystal may be unstable against one.", "The hull is built from a list of measured and predicted phases of these elements, in the same method. Most of those were relaxed by a learned potential and then loosely by DFT, which in a few left the potential's cell as it was.", "In our tests the cohesive energies of 22 transition metals missed by 0.4 eV per atom on average, and a compound carries its elements' errors in proportion.", "The states at the Fermi level are averaged over about 0.1 eV.", "Our list of phases has no other structure of this formula, so none was compared."], "structure": {"cell": {"a": 5.584, "c": 6.02}, "sites": [["Ba", "1a", 0, 0, 0], ["Ca", "1c", 0.5, 0.5, 0], ["La", "2e", 0, 0.5, 0.5], ["Ni", "1d", 0.5, 0.5, 0.5]], "relaxed_in": "r²SCAN", "before_relaxation": {"source": "a calculated one from the Alexandria database", "space_group": "P4/mmm", "cell": {"a": 5.61, "c": 5.975}, "sites": [["Ba", "1a", 0, 0, 0], ["Ca", "1c", 0.5, 0.5, 0], ["La", "2e", 0, 0.5, 0.5], ["Ni", "1d", 0.5, 0.5, 0.5]]}}, "values": {"formation_energy_eV_per_atom": -0.037, "energy_above_hull_meV_per_atom": 90, "cohesive_energy_eV_per_atom": 3.36, "band_gap_eV": 0.0, "states_at_fermi_level_per_eV_per_atom": 0.81, "unenhanced_sommerfeld_coefficient_mJ_per_K2_per_mol_of_atoms": 1.92, "density_g_per_cm3": 4.55, "volume_Å3_per_atom": 37.54, "magnetic_order": "none", "dimensions_of_bonding": 3, "is_polar": false, "nearest_neighbours_Å": {"La–Ni": 2.79, "Ca–Ni": 3.01, "Ba–Ca": 3.95}, "neighbours": {"Ba": "4 Ca at 3.95 Å and 8 La at 4.11 Å [cuboctahedron]", "Ca": "2 Ni at 3.01 Å (180° apart) and 4 Ba at 3.95 Å", "La": "2 Ni at 2.79 Å (180° apart), 4 La at 3.95 Å, 4 Ba at 4.11 Å and 4 Ca at 4.11 Å", "Ni": "4 La at 2.79 Å and 2 Ca at 3.01 Å"}, "energy_above_that_mixture_meV_per_atom": 90}, "notes_on_the_results": {"notes": ["The formation energy is relative to bcc Ba, fcc Ca, double hcp La and ferromagnetic fcc Ni.", "No lower state came from starting with parallel or opposed spins."]}, "run_times": {"relaxation_and_ground_state": ["The learned potential PET-OMat, first guess at the structure, which DFT may not use (5 atoms): 9 s on 4 vCPUs (AMD EPYC).", "r²SCAN single point, 10 runs: from 10 s (5 atoms, 48 k-points, spin-polarised) to 43 s (10 atoms, 5×5×5 k-mesh, spin-polarised, light settings) on 4 vCPUs (Intel Xeon), summing to 3.4 min.", "r²SCAN relaxation (5 atoms, 200 k-points, 5 steps): 18 s on 4 vCPUs (Intel Xeon).", "r²SCAN relaxation (5 atoms, 490 k-points, 4 steps): 8 s on 16 vCPUs (AMD EPYC).", "r²SCAN single point with band energies (5 atoms, 250 k-points, bands at 138 k-points): 17 s on 4 vCPUs (Intel Xeon).", "Together these used 18 vCPU-minutes."]}}